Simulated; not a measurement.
{"formula": "CuAg8", "space_group": "I4/mmm", "property": "Bader charges", "method": {"name": "r²SCAN, with Bader's analysis of the density", "program": "our DFT code", "known_error": "In our tests on over 100 crystals, our DFT code's and VASP's mean charges of an element differed by 0.01 e in the median, and by about 0.3 e at most, in perchlorates, where our DFT code's match a calculation with all the electrons."}, "notes": ["Sites are numbered by element in the order of the structure's list, and are given only where an element's atoms differ by 0.05 e or more.", "A Bader charge is not an oxidation state: in a salt it's usually smaller, and in an alloy it also counts how the atoms share the space.", "Our own script averages the atoms' charges, and gives any maximum of the density on a bond between two like atoms of a non-metal or metalloid to those atoms.", "Electrons between the atoms, as in an electride, count as an atom's unless the density has a maximum there."], "values": {"mean_charges_e": {"Cu": 0.12, "Ag": -0.02}, "charges_of_unlike_sites_e": {"Ag1": 0.0, "Ag2": 0.0, "Ag3": 0.0, "Ag4": -0.06}, "mean_basin_volumes_Å3": {"Cu": 12.5, "Ag": 17.2}}, "structure": {"cell": {"a": 2.901, "c": 35.627}, "sites": [["Cu", "2a", 0, 0, 0], ["Ag", "4e", 0, 0, 0.1059], ["Ag", "4e", 0, 0, 0.2212], ["Ag", "4e", 0, 0, 0.3365], ["Ag", "4e", 0, 0, 0.4519]], "relaxed_in": "r²SCAN", "starting_structure": "a calculated one from the Open Quantum Materials Database"}, "ground_state": {"method": "r²SCAN", "program": "our DFT code", "energy_above_hull_meV_per_atom": 30, "magnetic_order": "none"}, "run_times": {"this_property": ["Our DFT code, r²SCAN single point with Bader charges (9 atoms, 576 k-points): 24 s on 4 vCPUs (AMD EPYC)."]}}